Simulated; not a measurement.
{"formula": "Ta4SiB", "space_group": "P4/mcc", "property": "orbital make-up of the electronic states", "method": {"name": "r²SCAN, with Löwdin's projections of the states", "program": "our DFT code", "known_error": "In our tests on 61 crystals, our DFT code and VASP agreed within 0.05 eV on a centre and 1 point on a share nine times in ten, but another choice of orbitals often changes a share by 10 to 60% of itself, and typically moves a centre by 0.1 eV, or by 0.3 for an early metal's d and 0.7 for a metal's p."}, "notes": ["Our DFT code projects the states on free atoms' orbitals, made orthogonal by Löwdin's method, and our own script averages over energy, so counts and shares are approximate.", "A shell's centre is the mean energy of the middle 80% of its filled states, over all its element's atoms, and its marks are the means around their 10% and 90% points. Its count includes its share of the bonds, so a formally empty shell has one too.", "Energies are from the Fermi level, and states are counted down to −17 eV. A shell may have gaps between its marks, so its centre is a mean and needn't be a level. Weight in a distant band can pull a mark far out, and the centre too.", "Densities of states are of both spins, and are converged to about 5%, except beside narrow peaks and in dips. Those at the Fermi level are averaged over about 0.1 eV, so beside a steep edge they take in its tail.", "The rest of the states lies in shells that aren't named, such as most elements' outer s, or in no orbital, as between the atoms. Most metals' empty p shells aren't projected on, so their neighbours' counts and shares take in part of that weight.", "These states are calculated without spin–orbit coupling, which would split Ta 5d."], "values": {"filled_shells": {"Ta 5d": {"electrons_per_atom": 4.0, "centre_eV": -2.62, "lower_mark_eV": -5.9, "upper_mark_eV": -0.8}, "Si 3p": {"electrons_per_atom": 2.9, "centre_eV": -4.41, "lower_mark_eV": -8.3, "upper_mark_eV": -2.1}, "B 2p": {"electrons_per_atom": 2.6, "centre_eV": -3.69, "lower_mark_eV": -6.8, "upper_mark_eV": -1.7}}, "states_at_the_fermi_level_per_eV_per_atom": 0.34, "mean_states_per_eV_per_atom_in_ranges_from_the_fermi_level": {"−1.5 to 0 eV": 0.45, "−0.3 to 0 eV": 0.34, "0 to 0.3 eV": 0.35, "0 to 1.5 eV": 0.46}, "shares_at_the_fermi_level_percent": {"Ta 5d": 86, "B 2p": 3, "Si 3p": 3, "the rest": 8}, "states_at_the_fermi_level_per_eV_per_atom_of_its_element": {"Ta 5d": 0.44, "Si 3p": 0.052, "B 2p": 0.066}}, "structure": {"cell": {"a": 5.971, "c": 4.973}, "sites": [["Ta", "8m", 0.1802, 0.3517, 0], ["Si", "2a", 0, 0, 0.25], ["B", "2c", 0.5, 0.5, 0.25]], "relaxed_in": "r²SCAN", "starting_structure": "a calculated one, made by putting other elements into a structure from the Materials Project or the Crystallography Open Database and relaxing it with the learned potential PET-OMat"}, "ground_state": {"method": "r²SCAN", "program": "our DFT code", "energy_above_hull_meV_per_atom": 13, "magnetic_order": "none"}, "notes_on_the_results": {"notes": ["Within 1.5 eV of the Fermi level the density of states, per eV and atom and averaged over about 0.1 eV, is highest (0.74) at the lower end of that range. Within 1.5 eV of the Fermi level it is lowest (0.29) at −0.90 eV."]}, "run_times": {"this_property": ["Our DFT code, r²SCAN single point with density of states (12 atoms, 252 k-points, 1,573-point k-mesh for the density of states): 13 s on 16 vCPUs (AMD EPYC)."]}}